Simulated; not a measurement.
{"formula": "Ga3Sn5", "space_group": "P4/mmm", "property": "optical response and colour of a metal", "method": {"name": "r²SCAN", "program": "dft", "known_error": "In our tests on 21 metals, its reflectance near 633 nm missed the measured one by 4 percentage points in the median, but by 19 to 28 in copper, TiN and AuAl₂, and in an earlier test by 38 in VN."}, "notes": ["The spectrum is that of independent particles, without local fields or spin–orbit coupling. The free electrons' damping isn't calculated, but taken as 0.1 eV. The transitions between bands are smeared by 0.1 eV, and their lifetimes, which would smooth peaks and dips, are left out.", "A reflectance is a flat surface's at normal incidence, and the colour is that of its mirror reflection in daylight. They and ε are means over polarisations. The film is free-standing and has that mean ε, and the sunlight is AM1.5G. The sphere is far smaller than the wavelength, and a value for a range is a mean over photon energy. The dip is the lowest clear local minimum from 390 to 750 nm, and its place is only rough.", "The lowest plasmon is taken as the first energy at which ε₁ rises through zero with an ε₂ under 2, or under 5 if that zero is sharp. The strongest peak of energy loss can lie far higher. Over 8 eV ε₁ often grazes zero, so the plasmon can be many eV wide, and another zero could have counted. Its energy hasn't been tested against measurement.", "The remaining notes are on the crystal's structure and ground state.", "r²SCAN puts grey tin, the reference for Sn, about 0.1 eV per atom too far below white tin, the metal (against the real difference in Mehl et al., arXiv:2010.07168). So a metal's formation energy can be about 0.1 eV too high for each Sn atom, as our fit to measured intermetallics also finds, with a wide scatter. That changes its energy above the hull only where elemental Sn is a competing phase."], "caution": "The crystal's structure or ground state is in some doubt; see the notes after the results.", "structure": {"cell": {"a": 3.9, "c": 12.649}, "sites": [["Ga", "1a", 0, 0, 0], ["Ga", "2h", 0.5, 0.5, 0.3854], ["Sn", "1b", 0, 0, 0.5], ["Sn", "2g", 0, 0, 0.2525], ["Sn", "2h", 0.5, 0.5, 0.1249]], "relaxed_in": "r²SCAN", "starting_structure": "a calculated one from the Alexandria database"}, "values": {"unscreened_plasma_energy_of_free_electrons_eV": 10.77, "least_unscreened_plasma_energy_over_polarisations_eV": 10.49, "polarisation_of_plasmon_and_onset": "none, as they are those of the mean ε", "lowest_plasmon_eV": 13.47, "interband_onset_eV": null, "reflectance_percent": {"450 nm": 87, "550 nm": 84, "633 nm": 89, "650 nm": 90}, "permittivity_at_633_nm": {"ε1": -41, "ε2": 15}, "dip_in_reflectance": {"wavelength_nm": 510, "reflectance_percent": 83}, "interband_ε2": {"0.5 eV": 52, "0.75 eV": 45, "1 eV": 43, "1.25 eV": 44, "1.5 eV": 30, "2 eV": 13, "3 eV": 7.2, "5 eV": 2.2}, "plasmonic_quality_−ε1/ε2_at_633_nm": 2.7, "colour_CIELAB": {"L*": 94, "a*": 3, "b*": -1, "C*": 3}, "sunlight_absorbed_by_an_opaque_piece_percent": 11, "daylight_through_a_10_nm_film_percent": 13, "width_of_hyperbolic_range_eV": 0.0, "absorption_of_a_small_sphere_in_water_um2_per_um3": {"400 to 700 nm": 4.4, "700 to 1350 nm": 0.85}, "mean_interband_ε2_from_800_to_2500_nm": 43}, "ground_state": {"method": "r²SCAN", "program": "dft", "energy_above_hull_meV_per_atom": 228, "magnetic_order": "none"}, "notes_on_the_results": {"notes": ["The free electrons' plasma energy is 10.77 eV (10.5 across c and 11.3 along c). With the transitions between bands, the lowest plasmon lies at 13.47 eV, where the mean ε₁ rises through zero and ε₂, with the free electrons' part, is 0.10.", "The mean ε₂ of the transitions between bands is already over 1 at 0.3 eV, the lowest energy that is looked at, so no onset is given. A clear window, in which it stays under 1 just above the plasmon, is looked for only where the plasmon lies under 5 eV.", "At 633 nm, depending on the polarisation, it reflects 87% across c and 94% along c, a contrast of 7 points.", "The absorption of a small sphere of it in water has no strong, clear peak between 0.5 and 5 eV, but rises to 62 μm² per μm³ by 5 eV. The sphere's plasmon needs ε₁ near −3.5 and a small ε₂.", "The remaining notes are on the crystal's structure and ground state.", "The crystal's relaxation moved far from the starting structure.", "Started from a learned potential's guess instead, DFT relaxes the crystal into another form, with space group P4/mmm and 23.76 Å³ per atom, which is 6 meV per atom lower, and which the energy above the hull doesn't count."]}, "run_times": {"this_property": ["r²SCAN single point with independent-particle optics (8 atoms, 324 k-points, 162-point k-mesh for the optics, 113 bands, k·p interpolation between the k-points): 2.2 min on 4 vCPUs (AMD EPYC)."]}}